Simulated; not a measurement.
{"formula": "YPt2Si", "space_group": "Cmcm", "property": "electric field gradients and quadrupole couplings", "method": {"name": "r²SCAN", "program": "dft", "known_error": "These runs use's own PAW data, which differ from the ground state's."}, "notes": ["The gradients are for atoms at rest. Vzz is the tensor's principal value of largest size.", "Spin–orbit coupling is left out, which can move the gradients at and beside Pt. In our tests it moved some heavy elements' by next to nothing, and Bi's in Bi₂Se₃ by over half.", "We haven't compared a gradient at Pt with measurement, so the known error doesn't cover it."], "caution": "Some of these results are doubtful; see the notes after them.", "values": {"sites": {"Y": {"Vzz_1e21_V_per_m2": -3.18, "asymmetry": 0.21}, "Pt": {"Vzz_1e21_V_per_m2": -14.0, "asymmetry": 0.98}, "Si": {"Vzz_1e21_V_per_m2": -1.22, "asymmetry": 0.74}}}, "structure": {"cell": {"a": 3.879, "b": 10.139, "c": 7.048}, "sites": [["Y", "4c", 0, 0.053, 0.25], ["Pt", "8f", 0, 0.3549, 0.0501], ["Si", "4c", 0, 0.7702, 0.25]], "relaxed_in": "r²SCAN", "starting_structure": "a calculated one from the Alexandria database"}, "ground_state": {"method": "r²SCAN", "program": "dft", "energy_above_hull_meV_per_atom": 18, "magnetic_order": "none"}, "notes_on_the_results": {"notes": ["By Löwdin's projections in the DFT code, Pt's d orbitals hold 8.98 electrons, and dxy + dx²−y² − (dxz + dyz)/2 − dz² is +0.11, with z along the axis of Vzz. These counts move charge from anions to cations, so they compare only between sites with like neighbours, and to about 0.03 electron. A positive imbalance makes Vzz more positive, but uneven p orbitals, which aren't counted, often outweigh it.", "The gradient at Pt is what is left of large parts that cancel.", "At Y and Si, a coarser mesh of k-points may change the gradient by up to a quarter, or by 0.04 × 10²¹ V/m² where it is small.", "Where the asymmetry is near 1, Vzz's sign and axis say little.", "The remaining notes are on the crystal's structure and ground state.", "The crystal lies 18 meV per atom above another structure of this formula, one from the Materials Project in space group Pnma."]}, "run_times": {"this_property": ["r²SCAN single point with electric field gradients (8 atoms, 2,880 k-points): 2.3 min on 4 vCPUs (Intel Xeon).", "r²SCAN single point with electric field gradients on a coarser k-mesh as a check (8 atoms, 1,470 k-points): 51 s on 4 vCPUs (Intel Xeon).", "r²SCAN single point (8 atoms, 750 k-points): 23 s on 4 vCPUs (AMD EPYC).", "Together these used 14 vCPU-minutes."]}}